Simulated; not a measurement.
{"material": "amorphous Al₀.₉Nd₀.₁O₁.₀₉N₀.₂₇ on SiGe", "family": "amorphous insulators on silicon, germanium and other cubic channels", "design": {"channel": "SiGe", "host": "Al", "guest": "Nd", "share": 0.1, "nitrogen": 0.2}, "what": "one cell of amorphous Al₀.₉Nd₀.₁O₁.₀₉N₀.₂₇", "formula": "Al47Nd5N14O57", "method": "Quenched from the melt with the learned potential PET-MAD, which also gave the vibrations, and relaxed with its cell in r²SCAN (our DFT code). The gap with vibrations is from one snapshot, so its difference from the gap at rest is noisy. A gap is at Γ. It passes over one filled level for every 20 anions, and up to as many empty ones that are spread over fewer than ten atoms. Our DFT code is version 0.2.0, and VASP is version 6.6.1, in our patched build r10. PET-MAD gives forces in two ways, as the gradient of its energy and by a quicker direct prediction, which needn't agree with it. This cell was quenched with the gradient, and the glasses in the method's own check against measurements with the direct forces. The optical permittivity is from r²SCAN in VASP.", "check_against_measurements": {"summary": "This method failed its check, against internal photoemission from one group on 12 channels and photoemission from seven groups on silicon. Between channels, a change in the insulator's conduction edge over the channel's valence edge was 0.68 eV off (root mean square), where 0.5 was allowed and predicting no change gives 0.70. A change of insulator was 0.69 eV off for electrons, against 0.64, and 0.87 for holes, against 0.92. Without silica, both were about twice as far off as predicting no change. Against internal photoemission, the conduction edges of insulators other than silica lay 0.5 eV too low on silicon, on average, and 0.5 eV too high on germanium. Barriers for holes were 0.7 eV too high on average, and Al₂O₃'s and HfO₂'s on silicon 0.9 to 2.3 eV too high. Nine of the alloy channels weren't compared, SiGe among them. The channel's gap, which the barrier for electrons subtracts, is unchecked, as are the density, the permittivity and the bonds.", "properties": {}}, "known_limit": "Where our DFT code holds a lanthanide's 4f shell in the core, it uses pslibrary's PAW files with an added f projector. That projector was set by agreement with VASP, so a repeat in VASP isn't wholly independent.", "caveats": ["The learned potential treated Nd as La. DFT has Nd with its 4f shell in the core, so the edges leave out any 4f levels.", "By our own rule, a cell is partly crystallised if its cations' strongest Bragg peak is over half a perfect crystal's. Glassy ones have 0.15 to 0.4 of it, and some lie between.", "The hybrid's gaps of these glasses can miss those of real films by about 2 eV either way. Silica's is 9.9 eV against a measured 8.9 (Afanas'ev and Stesmans, 2000)."], "quench_ps": 13.8, "partly_crystallised": false, "density_g_cm3": 3.488, "optical_permittivity_zz": 3.144, "gap_ev": {"r2scan": 3.546, "hse06": 4.446, "dielectric_dependent_pbe0": 5.773, "dielectric_dependent_pbe0_with_vibrations": 5.53}, "cations": {"Al": {"anions_around": 4.213, "median_bond_angstrom": 1.811}, "Nd": {"anions_around": 7.2, "median_bond_angstrom": 2.461}}, "largest_force_left_ev_angstrom": 0.027, "structure_from_learned_potential": {"lattice_angstrom": [[11.373, 0.0, 0.0], [0.0, 11.373, 0.0], [0.0, 0.0, 11.373]], "sites_fractional": [["Nd", 0.1004, 0.01, 0.0811], ["O", 0.039, 0.7303, 0.1779], ["Al", 0.5089, 0.5922, 0.2115], ["N", 0.2985, 0.3188, 0.2342], ["Al", 0.3157, 0.8344, 0.4434], ["O", 0.9526, 0.754, 0.5823], ["O", 0.9027, 0.1295, 0.329], ["Al", 0.4474, 0.3811, 0.2241], ["Al", 0.7023, 0.594, 0.3595], ["O", 0.9779, 0.1675, 0.0561], ["O", 0.6419, 0.6188, 0.984], ["O", 0.1746, 0.5118, 0.5644], ["Al", 0.2528, 0.6163, 0.6507], ["Al", 0.7462, 0.5513, 0.0848], ["O", 0.5468, 0.6467, 0.7893], ["Al", 0.7981, 0.9808, 0.3277], ["O", 0.2368, 0.4273, 0.9865], ["Nd", 0.4929, 0.7936, 0.9621], ["O", 0.3288, 0.7169, 0.555], ["Al", 0.7254, 0.9483, 0.7706], ["O", 0.5592, 0.2944, 0.5468], ["O", 0.2592, 0.9403, 0.5483], ["O", 0.2428, 0.5608, 0.1976], ["Al", 0.166, 0.678, 0.2657], ["O", 0.056, 0.6187, 0.9533], ["O", 0.6367, 0.936, 0.6406], ["Al", 0.9983, 0.2333, 0.9019], ["O", 0.8308, 0.2983, 0.2015], ["N", 0.024, 0.0744, 0.5505], ["N", 0.4637, 0.8899, 0.4067], ["O", 0.7612, 0.4091, 0.6815], ["Al", 0.9614, 0.5149, 0.8813], ["Al", 0.8671, 0.1441, 0.168], ["O", 0.402, 0.1428, 0.4365], ["O", 0.7065, 0.8572, 0.2661], ["O", 0.8923, 0.5306, 0.144], ["Al", 0.4656, 0.517, 0.7516], ["Al", 0.6927, 0.5131, 0.5953], ["O", 0.6658, 0.5765, 0.2151], ["N", 0.3093, 0.5054, 0.7539], ["Al", 0.6675, 0.2797, 0.1203], ["O", 0.8426, 0.6612, 0.3615], ["Al", 0.9172, 0.3765, 0.6661], ["Nd", 0.6424, 0.2526, 0.7575], ["N", 0.8327, 0.9155, 0.4735], ["O", 0.9525, 0.3786, 0.9615], ["Al", 0.1968, 0.421, 0.8298], ["O", 0.8298, 0.7418, 0.0667], ["Al", 0.9323, 0.3791, 0.1159], ["O", 0.2521, 0.1585, 0.0541], ["Al", 0.6237, 0.0674, 0.0009], ["O", 0.4041, 0.0797, 0.2247], ["Al", 0.2152, 0.3082, 0.0897], ["Al", 0.1612, 0.4258, 0.2819], ["O", 0.1525, 0.2725, 0.8526], ["O", 0.471, 0.4964, 0.3351], ["O", 0.7322, 0.1383, 0.09], ["N", 0.7033, 0.4041, 0.0288], ["O", 0.9341, 0.5126, 0.577], ["Al", 0.1792, 0.1487, 0.7629], ["Al", 0.4963, 0.0403, 0.3611], ["O", 0.0463, 0.4538, 0.7664], ["O", 0.0909, 0.9024, 0.6957], ["O", 0.9142, 0.244, 0.7653], ["O", 0.7498, 0.6603, 0.5948], ["Al", 0.4114, 0.2201, 0.5751], ["Al", 0.2146, 0.3544, 0.5417], ["O", 0.4925, 0.7414, 0.1887], ["N", 0.4544, 0.4929, 0.095], ["N", 0.8782, 0.9761, 0.7301], ["Al", 0.9029, 0.1344, 0.6478], ["Al", 0.5632, 0.8095, 0.3114], ["O", 0.9184, 0.2761, 0.5422], ["Al", 0.5681, 0.4669, 0.9791], ["Al", 0.3062, 0.1754, 0.3137], ["Al", 0.4035, 0.1173, 0.0713], ["N", 0.1034, 0.345, 0.4209], ["O", 0.1715, 0.1165, 0.3674], ["O", 0.6827, 0.8183, 0.8397], ["O", 0.082, 0.3596, 0.1605], ["Nd", 0.7301, 0.2604, 0.413], ["O", 0.5299, 0.4115, 0.8409], ["O", 0.0591, 0.0854, 0.8641], ["Al", 0.8954, 0.6372, 0.667], ["Al", 0.1844, 0.0754, 0.5229], ["O", 0.4423, 0.0126, 0.9565], ["Al", 0.0495, 0.4942, 0.4749], ["Al", 0.1664, 0.7236, 0.9021], ["O", 0.7516, 0.1394, 0.6009], ["N", 0.0707, 0.5652, 0.3368], ["O", 0.5792, 0.3022, 0.2486], ["Al", 0.3059, 0.5494, 0.0566], ["O", 0.2642, 0.0235, 0.7868], ["N", 0.2359, 0.2065, 0.6177], ["O", 0.4118, 0.8734, 0.7538], ["O", 0.5324, 0.1981, 0.038], ["N", 0.8495, 0.6109, 0.8175], ["O", 0.6381, 0.921, 0.0501], ["O", 0.872, 0.9755, 0.1753], ["O", 0.5342, 0.5235, 0.6052], ["Al", 0.016, 0.1968, 0.4304], ["Al", 0.9494, 0.6237, 0.2553], ["Al", 0.7018, 0.6675, 0.8466], ["Al", 0.5003, 0.4306, 0.4794], ["N", 0.657, 0.0643, 0.3812], ["O", 0.6119, 0.7021, 0.4146], ["O", 0.6635, 0.0668, 0.8524], ["O", 0.6842, 0.4696, 0.4462], ["N", 0.0621, 0.8514, 0.9491], ["O", 0.2111, 0.7305, 0.7545], ["O", 0.4644, 0.1446, 0.708], ["Al", 0.9652, 0.9198, 0.5935], ["Al", 0.8271, 0.758, 0.4848], ["O", 0.2277, 0.7986, 0.3263], ["Nd", 0.5299, 0.7685, 0.6064], ["Al", 0.0102, 0.9434, 0.8194], ["Al", 0.2483, 0.8826, 0.6997], ["Al", 0.9797, 0.7361, 0.0315], ["Al", 0.7619, 0.8687, 0.1231], ["Al", 0.7065, 0.0096, 0.5279], ["Al", 0.4187, 0.0252, 0.7967], ["O", 0.3627, 0.3657, 0.5082], ["O", 0.2937, 0.6882, 0.9851]]}, "structure_after_r2scan": {"lattice_angstrom": [[11.538, -0.114, 0.244], [-0.114, 11.346, 0.191], [0.244, 0.191, 11.273]], "sites_fractional": [["Nd", 0.0941, 0.0178, 0.0738], ["O", 0.0376, 0.7358, 0.1895], ["Al", 0.5154, 0.591, 0.2099], ["N", 0.3018, 0.3146, 0.2343], ["Al", 0.3115, 0.8325, 0.4432], ["O", 0.955, 0.7519, 0.5765], ["O", 0.9013, 0.1261, 0.321], ["Al", 0.4503, 0.3777, 0.2227], ["Al", 0.7008, 0.5974, 0.3581], ["O", 0.9777, 0.1762, 0.0479], ["O", 0.6421, 0.6269, 0.9849], ["O", 0.1816, 0.5021, 0.5654], ["Al", 0.2426, 0.6083, 0.6638], ["Al", 0.7565, 0.5705, 0.0812], ["O", 0.5619, 0.6497, 0.7809], ["Al", 0.7961, 0.9808, 0.3272], ["O", 0.248, 0.4238, 0.9929], ["Nd", 0.4995, 0.794, 0.9718], ["O", 0.3197, 0.7178, 0.5608], ["Al", 0.7228, 0.9482, 0.7747], ["O", 0.5549, 0.2875, 0.547], ["O", 0.2504, 0.9404, 0.5404], ["O", 0.2422, 0.5571, 0.2014], ["Al", 0.1648, 0.6748, 0.2681], ["O", 0.0532, 0.6289, 0.9754], ["O", 0.637, 0.9254, 0.6476], ["Al", 0.9999, 0.2449, 0.8924], ["O", 0.8363, 0.3035, 0.2016], ["N", 0.0135, 0.0814, 0.5482], ["N", 0.4622, 0.8865, 0.4083], ["O", 0.7402, 0.4002, 0.6748], ["Al", 0.9765, 0.5319, 0.8826], ["Al", 0.8682, 0.1477, 0.1632], ["O", 0.4046, 0.1407, 0.4309], ["O", 0.7048, 0.8575, 0.2694], ["O", 0.8962, 0.5336, 0.1493], ["Al", 0.4759, 0.5196, 0.7552], ["Al", 0.6845, 0.5143, 0.5924], ["O", 0.6693, 0.5837, 0.2134], ["N", 0.3252, 0.5091, 0.7565], ["Al", 0.6936, 0.3007, 0.1287], ["O", 0.8402, 0.6626, 0.3634], ["Al", 0.8819, 0.3621, 0.6388], ["Nd", 0.6161, 0.2445, 0.7551], ["N", 0.8323, 0.915, 0.4745], ["O", 0.962, 0.3877, 0.9558], ["Al", 0.2108, 0.43, 0.8388], ["O", 0.8277, 0.7417, 0.0725], ["Al", 0.9436, 0.3875, 0.114], ["O", 0.2526, 0.1541, 0.0549], ["Al", 0.6365, 0.0788, 0.0035], ["O", 0.4091, 0.075, 0.2204], ["Al", 0.2206, 0.3026, 0.0953], ["Al", 0.1632, 0.423, 0.2839], ["O", 0.1533, 0.281, 0.8431], ["O", 0.4744, 0.4905, 0.3339], ["O", 0.7328, 0.1538, 0.092], ["N", 0.7162, 0.4213, 0.0284], ["O", 0.9429, 0.5021, 0.5937], ["Al", 0.1796, 0.15, 0.7628], ["Al", 0.4985, 0.0384, 0.3597], ["O", 0.0927, 0.5092, 0.7854], ["O", 0.0847, 0.9011, 0.69], ["O", 0.92, 0.253, 0.7488], ["O", 0.7556, 0.6539, 0.5956], ["Al", 0.4043, 0.2114, 0.5716], ["Al", 0.2175, 0.3468, 0.5406], ["O", 0.4975, 0.7415, 0.188], ["N", 0.46, 0.4954, 0.0949], ["N", 0.8771, 0.9689, 0.7349], ["Al", 0.8974, 0.1206, 0.6602], ["Al", 0.5609, 0.8068, 0.3133], ["O", 0.8947, 0.2903, 0.5044], ["Al", 0.5797, 0.4717, 0.9808], ["Al", 0.3091, 0.1661, 0.309], ["Al", 0.4009, 0.1019, 0.0628], ["N", 0.1075, 0.3379, 0.4261], ["O", 0.1731, 0.1089, 0.3608], ["O", 0.685, 0.8224, 0.8582], ["O", 0.0857, 0.3559, 0.164], ["Nd", 0.7204, 0.2577, 0.412], ["O", 0.54, 0.4138, 0.8454], ["O", 0.0495, 0.0928, 0.8528], ["Al", 0.8991, 0.6326, 0.6678], ["Al", 0.1736, 0.074, 0.5183], ["O", 0.416, 0.9868, 0.9564], ["Al", 0.056, 0.4844, 0.4833], ["Al", 0.1687, 0.7252, 0.9122], ["O", 0.7521, 0.1357, 0.6068], ["N", 0.0677, 0.5587, 0.3419], ["O", 0.5826, 0.3018, 0.2419], ["Al", 0.3127, 0.5482, 0.06], ["O", 0.2486, 0.0157, 0.7895], ["N", 0.2344, 0.1961, 0.6124], ["O", 0.4004, 0.8709, 0.7399], ["O", 0.5239, 0.1826, 0.0101], ["N", 0.8542, 0.6131, 0.8217], ["O", 0.6357, 0.9316, 0.0568], ["O", 0.8672, 0.9791, 0.1654], ["O", 0.5314, 0.5236, 0.6017], ["Al", 0.0044, 0.1995, 0.4256], ["Al", 0.9507, 0.6193, 0.2636], ["Al", 0.7069, 0.6728, 0.8437], ["Al", 0.4998, 0.4281, 0.4807], ["N", 0.6572, 0.061, 0.3852], ["O", 0.6042, 0.6961, 0.4169], ["O", 0.6756, 0.0737, 0.8521], ["O", 0.6834, 0.4677, 0.444], ["N", 0.0637, 0.8588, 0.9528], ["O", 0.2034, 0.7306, 0.7604], ["O", 0.4514, 0.1369, 0.7106], ["Al", 0.9621, 0.9179, 0.5915], ["Al", 0.831, 0.757, 0.4859], ["O", 0.231, 0.7914, 0.3267], ["Nd", 0.5166, 0.7663, 0.6026], ["Al", 0.0103, 0.9426, 0.8189], ["Al", 0.2403, 0.8765, 0.6927], ["Al", 0.9801, 0.7454, 0.045], ["Al", 0.7574, 0.871, 0.1221], ["Al", 0.7068, 0.0063, 0.5322], ["Al", 0.399, 0.0123, 0.7988], ["O", 0.3647, 0.3597, 0.5099], ["O", 0.2973, 0.6895, 0.9886]]}, "run_times": ["r²SCAN and HSE06 on the channel's crystal in our DFT code (8 atoms): 40 s on 16 vCPUs (AMD EPYC).", "melt and quench of the insulator on the channel with PET-MAD, 10 runs (247 atoms): 1,049 to 2,420 s each on 16 vCPUs (AMD EPYC).", "r²SCAN relaxation of the stack in our DFT code, 10 runs (247 atoms): 175 to 553 s each on 16 vCPUs (AMD EPYC, Intel Xeon).", "melt, quench and vibrations of the glass with PET-MAD, on its energy's gradient, 6 runs (123 atoms): 3,493 to 4,657 s each on 4 vCPUs (AMD EPYC).", "r²SCAN relaxation of the glass in our DFT code, 6 runs (123 atoms): 98 to 244 s each on 16 vCPUs (AMD EPYC).", "levels of the glass in our DFT code, once with HSE06 and twice with dielectric-dependent PBE0, 6 runs (123 atoms): 162 to 364 s each on 16 vCPUs (AMD EPYC, Intel Xeon)."]}